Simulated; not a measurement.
{"material": "amorphous Hf₇₅Sr₂₅ oxide", "nominal_atomic_percent": {"Hf": 27.27, "O": 63.64, "Sr": 9.09}, "how_its_cells_were_made": "The learned potential PET-MAD-S 1.6 cooled 6 melts of about 99 atoms (starting temperature 4300 to 4500 K) at 95 to 99 K/ps, with its pressure corrected to DFT's, to 45% of their starting temperature, and then to 300 K in a few ps. VASP, in r²SCAN+rVV10 without spin, then relaxed each glass's atoms and volume at 0 K. Springs kept the hot anions from pairing. So fast a quench leaves more disorder than a real glass has, and the composition may really crystallise or unmix.", "cells": 6, "density": {"method": "The volume that VASP's r²SCAN+rVV10 gave after the learned potential's quench.", "known_error": "It was 4% from the measured density (root mean square) in 45 oxide glasses and dense films.", "g_per_cm3": 8.15}, "thermal_conductivity": {"method": "Calculated by the harmonic theory of Allen and Feldman, in r²SCAN+rVV10 without spin, by our plane-wave PAW DFT code. That relaxed each cell's atoms again at its volume, to 0.003 eV/Å, and found its force constants by perturbation theory, at 500 eV and Γ. They were interpolated to 4×4×4 wavevectors, with the long-ranged forces of the Born charges. A mode's diffusivity sums its couplings to the others by the heat flux, and we gave that sum's delta function a Gaussian's standard deviation of 1 to 1.1 meV, which is four spacings of the lower half of the modes. The modes have Bose–Einstein statistics, and the structure is frozen at every temperature. Anharmonicity, the long free paths of sound waves, any electrons' heat and a film's interfaces are left out.", "known_error": "It usually reads low, and it failed its check on films. For about 55 bulk oxide glasses at room temperature, it gave a median 0.8 of the measured value, and 0.65 to 1.1 for eight in ten. About a quarter of those were measured as diffusivities, which we multiplied by our own heat capacities. For 19 oxide and nitride films the median was 0.8 too, but that range was 0.5 to 1.6, and it predicted the changes between one laboratory's films no better than assuming none. In–Zn and In–Ga–Zn oxides read 0.45 to 0.75, and no oxide of Hf or Zr could be checked. Other temperatures are nearly unchecked, and the cold values can be much lower still, as Si₃N₄'s was at 100 K.", "numerical_tests": "In tests on three to fourteen oxide cells each, other k-points, a higher cutoff or HSE06 moved the value at 300 K by under 2%. Twice the atoms moved Al₂O₃'s by 2%, and SiO₂'s by −1 ± 8%. VASP's force constants, with our own sum, agreed within 3% in two cells.", "at_300_k_w_per_m_k": 0.747, "its_standard_error_over_the_cells": 0.01, "by_cell_at_300_k_w_per_m_k": {"1": 0.749, "2": 0.71, "3": 0.732, "4": 0.788, "5": 0.742, "6": 0.763}, "thermal_diffusivity_at_300_k_mm2_per_s": 0.315, "by_temperature_w_per_m_k": {"100 K": 0.396, "150 K": 0.529, "200 K": 0.627, "250 K": 0.698, "300 K": 0.747, "400 K": 0.809, "500 K": 0.843, "600 K": 0.863}}, "minimum_thermal_conductivity": {"method": "Cahill and Pohl's formula, for comparison, with the speeds of sound from Voigt's averages of VASP's r²SCAN+rVV10 elastic constants. For those a learned potential proposed how the ions follow a strain.", "known_error": "For about 75 oxides and nitrides, the value at 300 K was a median 1.0 times the measured one, and 0.7 to 1.6 for eight in ten. Such cells' Young's moduli average about a fifth under the measured ones, so the speeds are probably a tenth low.", "longitudinal_and_transverse_speeds_km_per_s": [4.47, 2.37], "at_300_k_w_per_m_k": 0.82, "at_high_temperature_w_per_m_k": 0.9}, "thermodynamics": {"method": "Our harmonic sums over the same r²SCAN+rVV10 modes of our DFT code, at constant volume.", "known_error": "They weren't checked against measurements. They leave out anharmonicity, expansion, the glass transition and the configurational entropy.", "heat_capacity_j_per_g_k": {"100 K": 0.133, "150 K": 0.191, "200 K": 0.235, "250 K": 0.267, "300 K": 0.291, "400 K": 0.321, "500 K": 0.337, "600 K": 0.347}, "vibrational_entropy_at_300_k_j_per_k_and_mole_of_atoms": 22.0, "zero_point_energy_mev_per_atom": 63.1}, "vibrations": {"method": "Our sums over the same harmonic r²SCAN+rVV10 modes and Allen–Feldman diffusivities of our DFT code, with the cells pooled. A participation ratio is 1 where all atoms share a mode's energy equally.", "known_error": "They weren't checked against measurements. In four cells of various glasses, VASP's wavenumbers agreed within about 5 cm⁻¹ (root mean square). So small a cell describes the lowest band poorly, and overstates a localised mode's participation ratio.", "columns": ["per cent of the modes", "their mean diffusivity in mm²/s", "per cent of the conductivity at 300 K", "their mean participation ratio at Γ", "per cent of the infrared intensity at Γ, by the Born charges of every cell"], "by_wavenumber_per_cm": {"0 to 50": [2.3, 0.713, 6.7, 0.21, 0.2], "50 to 100": [9.7, 0.438, 17.1, 0.25, 0.8], "100 to 150": [12.1, 0.365, 17.5, 0.28, 1.8], "150 to 200": [10.0, 0.308, 11.8, 0.33, 3.9], "200 to 250": [8.1, 0.224, 6.8, 0.34, 5.8], "250 to 300": [6.4, 0.236, 5.3, 0.3, 11.0], "300 to 350": [6.3, 0.264, 5.6, 0.29, 16.2], "350 to 400": [6.7, 0.29, 6.0, 0.31, 15.3], "400 to 450": [6.8, 0.301, 6.0, 0.31, 12.2], "450 to 500": [6.6, 0.285, 5.1, 0.3, 9.6], "500 to 550": [6.1, 0.278, 4.1, 0.27, 7.8], "550 to 600": [5.8, 0.27, 3.5, 0.26, 6.3], "600 to 650": [3.9, 0.236, 1.9, 0.22, 4.0], "650 to 700": [2.8, 0.262, 1.3, 0.24, 1.6], "700 to 750": [3.3, 0.179, 1.0, 0.19, 1.5], "750 to 800": [2.2, 0.113, 0.4, 0.11, 1.4], "800 to 850": [0.8, 0.051, 0.1, 0.05, 0.7], "850 to 900": [0.1, 0.007, 0.0, 0.04, 0.1]}}, "dielectric_response": {"method": "Perturbation theory in r²SCAN+rVV10 by our DFT code, on a shifted 2×2×2 mesh, with the ions' part from the harmonic modes at Γ. One soft mode can dominate that part in a cell, so these are medians over every cell.", "known_error": "These weren't themselves checked against measurements. In 356 oxide cells both constants were a median 2% above those of a method in VASP, whose static constant erred by about 25% against measured oxides. That one was 1.6 to 1.8 times too high for five of nine films with much La or Zr, and only 0.4 to 0.6 of the four highest measured constants, those of Nb₂O₅, SrTa₂O₆, LaLuO₃ and a bismuth borate.", "electronic_dielectric_constant": 3.98, "static_dielectric_constant": 17.0, "mean_born_charges_e": {"Hf": 4.74, "O": -2.4, "Sr": 2.62}}, "run_times": ["r²SCAN+rVV10 relaxation, perturbation theory with a field and Allen–Feldman sums in our DFT code, 6 runs (99 atoms): 838 to 928 s each on 16 vCPUs (AMD EPYC)."]}